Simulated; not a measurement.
{"formula": "RbTl4F12", "space_group": "Im-3m", "property": "Bader charges", "method": {"name": "r²SCAN, with Bader's analysis of the density", "program": "our DFT code", "known_error": "In our tests on over 100 crystals, our DFT code's and VASP's mean charges of an element differed by 0.01 e in the median, and by about 0.3 e at most, in perchlorates, where our DFT code's match a calculation with all the electrons."}, "notes": ["A Bader charge is not an oxidation state: in a salt it's usually smaller, and in an alloy it also counts how the atoms share the space.", "Our own script averages the atoms' charges, and gives any maximum of the density on a bond between two like atoms of a non-metal or metalloid to those atoms.", "Electrons between the atoms, as in an electride, count as an atom's unless the density has a maximum there.", "The values leave out spin–orbit coupling."], "caution": "The crystal's structure or ground state is in some doubt; see the notes after the results.", "values": {"mean_charges_e": {"Rb": 0.91, "Tl": 1.86, "F": -0.7}, "mean_basin_volumes_Å3": {"Rb": 23.4, "Tl": 16.4, "F": 16.5}}, "structure": {"cell": {"a": 8.799}, "sites": [["Rb", "2a", 0, 0, 0], ["Tl", "8c", 0.25, 0.25, 0.25], ["F", "24h", 0, 0.2397, 0.2397]], "relaxed_in": "r²SCAN", "starting_structure": "a calculated one from the Alexandria database"}, "ground_state": {"method": "r²SCAN", "program": "our DFT code", "energy_above_hull_meV_per_atom": 67, "magnetic_order": "none"}, "notes_on_the_results": {"notes": ["The basins leave out 16% of the cell, where the density is under 0.001 electrons per bohr³.", "The remaining notes are on the crystal's structure and ground state.", "The crystal's relaxation began in space group Im-3 with 17 atoms in the primitive cell, and ended within 0.03 Å of the higher symmetry of space group Im-3m.", "The ground state's Fermi level lies about 1.8 eV above a gap of about 1.3 eV, with 1 electron between them for every 17 atoms.", "In our runs, under 1% of the halogen-rich crystals that began from a measured structure were metals without moments. So the real crystal may distort, split its valences or take moments, and have a gap, though HSE06 seldom opened one in such a metal's own structure."]}, "run_times": {"this_property": ["Our DFT code, r²SCAN single point with Bader charges (17 atoms, 9×9×9 k-mesh): 17 s on 16 vCPUs (Intel Xeon)."]}}